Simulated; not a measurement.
{"material": "amorphous SiO₂/largely crystalline HfO₂ with an oxide layer of 50% Sc and 50% Y", "family": "dipole layers between amorphous silica and largely crystalline hafnia", "design": {"dopant": "Y", "codopant": "Sc", "share": 50}, "added_cations_1e14_per_cm2": {"Sc": 3.63, "Y": 3.63}, "method": "Learned potentials made this structure. NEP89 quenched the two films, and PET-MAD relaxed them, and then, with every mass set to 25 u, melted the middle of the stack at 5000 K, held it at 3200 K for 4.5 ps, cooled it to 1400 K in 9 ps and then to 100 K, and relaxed it. r²SCAN at 500 eV (PAW, Γ point, dipole correction) then relaxed it for up to 12 steps, towards 0.12 eV/Å. Atoms tagged 0 stayed where the potentials put them, and those tagged 2 moved as one body. The undoped stacks' and crystalline oxides' values were calculated beforehand in the DFT code, with the same PAW files. A threshold shift is the vacuum step of a blank, which is the same stack with a layer of HfO₂, less this stack's.", "check_against_measurements": "This method missed its check: for six elements, differences between mean shifts were 0.32 V off, where 0.25 was allowed and predicting no change gives 0.44. That supports a large change's direction, and not its size. The other quantities are unchecked. Measured with Sc alone, in other stacks: −0.05 V for a whole film of its oxide, with fixed charge taken out (Adachi et al., ECS Transactions 11(4), 157, 2007). Measured with Y alone, in other stacks: −0.14 V for 0.1 nm of its oxide, and −0.22 V for 0.7 nm (Zheng et al., IEEE Transactions on Electron Devices, 2022).", "limits": "There is no silicon channel, gate metal or fixed charge, and the layer was put at the interface by hand. The potentials have no explicit long-range electrostatics. PET-MAD's energies favour large dipoles more than r²SCAN's do, so it probably exaggerates differences between layers. The slab's free faces can set its gap. The melt's height is fixed by an assumed volume for each oxide, which the added thickness mostly repeats.", "note": "This is one small glass. Its step scatters from glass to glass by 0.6 to 1.2 V, depending on the layer, so only the mean of many is a prediction. A state's shares are as the DFT code divides it among the atoms, and another division would give other shares.", "zero_of_the_shifts": "The blank only adds HfO₂ to HfO₂, which should shift nothing, yet its vacuum step lies 0.26 ± 0.05 V from that of the stack with no layer, for an unknown cause. So the zero of these shifts is unsure by about that much, and those from the blank were mostly more negative than the measured ones.", "threshold_shift_of_all_cells_V": {"mean": -0.287, "standard_error": 0.081, "cells": 128, "mean_from_the_stack_with_no_layer": -0.023}, "r2SCAN": {"vacuum_step_hafnia_less_silica_eV": 0.509, "slab_gap_eV": 3.664, "highest_filled_state_shares": {"Si": 0.0, "O": 0.94, "Hf": 0.05, "Y": 0.0, "Sc": 0.01}, "lowest_empty_state_shares": {"Si": 0.22, "O": 0.72, "Hf": 0.01, "Y": 0.03, "Sc": 0.02}, "threshold_shift_V": -2.125, "largest_force_left_eV_per_angstrom": 0.081, "dopants": {"Sc": {"effective_coordination_number": 4.13, "oxygen_bond_angstrom": 2.031, "share_of_its_oxygens_on_Si": 0.22, "share_of_its_oxygens_on_Hf": 0.61}, "Y": {"effective_coordination_number": 4.21, "oxygen_bond_angstrom": 2.174, "share_of_its_oxygens_on_Si": 0.53, "share_of_its_oxygens_on_Hf": 0.33}}, "Si_O_Si_bridges": 44, "oxygens_on_one_Si": 8, "O_O_bonds": 0}, "structure_from_the_learned_potentials": {"cell_angstrom": [10.5, 10.5, 29.0], "elements": "Si O Si O O O O O O Si O O O O Si Si O Si O Si O O O O Si O Si Si O O Si O O Si Si Si O O O Si O Si O O O Si Si Si Si O O O O O O O O O O O Si Si O O Si O O Si O O O O Hf O O O O O O O O O O O Hf Hf Hf O Hf O O O O O Hf Hf O O Hf O Hf O O O Hf O O O O Hf Hf O O Hf O O O O Hf Hf O O Hf Hf O O Hf O O Hf O O O Hf Hf O O O Hf O Hf O Hf O O Y O Y O Sc Sc O Sc O O Y O Sc O O O O O Y", "tags": "11101010110010101110000110000110000010011010110111100110111000100001110011112122211211121222111221212222121122212221211121121112211112211221222211111111111111111111", "positions_angstrom": [[6.324, 9.535, 10.848], [10.426, 0.879, 10.331], [3.665, 9.639, 11.555], [9.895, 1.526, 6.221], [6.12, 2.594, 12.269], [2.95, 8.216, 5.499], [3.964, 8.439, 12.581], [3.954, 6.67, 8.924], [8.545, 1.538, 12.031], [10.047, 0.954, 11.928], [7.539, 0.433, 5.452], [5.524, 9.154, 5.424], [0.922, 7.136, 12.104], [8.316, 4.594, 7.864], [0.868, 6.491, 13.663], [4.426, 3.384, 8.747], [3.371, 2.773, 12.646], [7.243, 4.324, 9.05], [1.998, 2.391, 10.415], [0.412, 2.685, 6.764], [1.203, 8.597, 7.41], [1.874, 0.763, 8.388], [1.94, 2.366, 6.348], [7.269, 5.534, 10.189], [8.371, 5.518, 11.403], [10.326, 4.081, 6.199], [7.068, 9.426, 5.894], [8.041, 10.284, 8.494], [0.317, 2.795, 8.393], [5.673, 8.256, 9.997], [2.232, 1.86, 11.917], [9.375, 7.399, 7.444], [2.1, 6.208, 6.993], [9.219, 7.242, 5.827], [4.06, 9.236, 6.154], [2.875, 1.327, 7.198], [0.746, 1.89, 12.606], [3.12, 4.274, 8.418], [8.546, 5.795, 5.502], [7.592, 2.76, 11.628], [6.886, 8.901, 12.184], [1.636, 7.568, 6.22], [0.416, 4.933, 13.636], [5.764, 4.244, 8.394], [7.568, 3.034, 10.017], [4.735, 3.378, 11.859], [8.265, 1.59, 6.33], [4.255, 8.23, 9.148], [0.508, 6.747, 10.585], [4.549, 2.999, 10.299], [7.526, 10.205, 10.004], [0.289, 7.352, 5.294], [3.415, 0.221, 6.155], [9.797, 5.681, 10.716], [3.18, 8.962, 10.13], [9.588, 9.929, 8.158], [8.296, 4.11, 12.262], [5.039, 10.477, 11.157], [10.107, 10.118, 12.816], [7.849, 1.303, 7.908], [10.303, 8.498, 8.208], [2.657, 5.803, 8.468], [1.592, 6.01, 9.66], [7.112, 9.356, 7.526], [8.732, 4.411, 6.321], [4.313, 8.902, 7.705], [8.168, 8.371, 5.293], [0.972, 1.686, 9.372], [2.596, 0.27, 12.029], [10.481, 8.058, 9.768], [4.19, 2.051, 7.844], [7.878, 3.098, 5.828], [4.193, 9.837, 17.969], [1.048, 3.17, 19.381], [2.533, 5.745, 18.181], [10.136, 1.138, 17.78], [0.795, 4.237, 23.706], [5.673, 0.669, 17.887], [4.296, 4.238, 23.706], [0.796, 9.487, 23.707], [9.548, 1.828, 21.697], [0.823, 8.458, 19.811], [1.323, 2.089, 15.314], [7.796, 9.486, 23.706], [6.204, 7.373, 19.618], [4.372, 4.68, 18.177], [6.445, 7.323, 16.153], [4.298, 9.486, 23.707], [2.579, 7.294, 19.548], [6.047, 9.803, 21.887], [6.045, 1.83, 21.697], [9.548, 9.803, 21.886], [2.306, 6.57, 14.394], [9.77, 6.342, 17.967], [0.677, 4.909, 18.404], [2.546, 8.336, 23.277], [4.293, 7.046, 23.644], [7.883, 8.526, 15.355], [9.547, 3.086, 23.279], [7.797, 5.855, 19.95], [4.297, 5.671, 22.176], [7.799, 4.237, 23.707], [7.799, 7.044, 23.647], [4.298, 1.796, 23.654], [9.366, 7.638, 19.65], [2.546, 4.555, 21.888], [4.895, 8.557, 16.509], [9.487, 9.071, 18.237], [9.548, 4.55, 21.884], [6.047, 3.086, 23.28], [9.548, 8.335, 23.278], [3.096, 9.866, 14.836], [0.797, 7.044, 23.651], [4.298, 0.424, 22.181], [2.541, 7.082, 21.693], [5.456, 6.976, 14.414], [0.798, 1.796, 23.652], [6.407, 3.666, 18.445], [7.785, 5.143, 17.996], [0.834, 9.849, 18.223], [2.548, 1.834, 21.699], [2.565, 0.659, 17.969], [9.67, 1.995, 19.496], [2.547, 3.088, 23.281], [0.763, 0.656, 20.042], [0.816, 5.967, 20.113], [2.57, 1.812, 19.614], [6.048, 4.554, 21.889], [6.048, 7.079, 21.695], [5.94, 1.868, 19.385], [4.262, 0.615, 20.064], [9.262, 3.684, 18.298], [7.829, 1.274, 19.89], [7.798, 0.421, 22.179], [0.796, 5.673, 22.177], [4.079, 3.08, 19.353], [7.845, 5.624, 15.94], [7.797, 1.794, 23.649], [0.798, 0.423, 22.18], [0.677, 4.406, 16.436], [7.799, 5.67, 22.177], [9.55, 7.079, 21.695], [6.047, 8.336, 23.277], [2.548, 9.807, 21.89], [4.515, 8.478, 19.422], [8.677, 8.537, 13.39], [7.97, 6.544, 12.559], [2.282, 4.057, 15.03], [5.757, 6.08, 17.758], [8.966, 4.755, 14.441], [9.446, 7.997, 16.571], [4.353, 5.962, 20.039], [3.694, 8.097, 14.781], [4.823, 4.92, 12.166], [7.602, 7.46, 17.89], [1.218, 0.089, 14.612], [7.675, 8.531, 20.232], [10.223, 2.608, 16.396], [2.453, 8.582, 17.933], [0.392, 9.39, 16.183], [8.89, 3.019, 15.057], [3.858, 4.111, 16.395], [10.15, 7.254, 14.445], [5.602, 6.89, 12.327]]}, "structure_after_r2SCAN": {"cell_angstrom": [10.5, 10.5, 29.0], "elements": "Si O Si O O O O O O Si O O O O Si Si O Si O Si O O O O Si O Si Si O O Si O O Si Si Si O O O Si O Si O O O Si Si Si Si O O O O O O O O O O O Si Si O O Si O O Si O O O O Hf O O O O O O O O O O O Hf Hf Hf O Hf O O O O O Hf Hf O O Hf O Hf O O O Hf O O O O Hf Hf O O Hf O O O O Hf Hf O O Hf Hf O O Hf O O Hf O O O Hf Hf O O O Hf O Hf O Hf O O Y O Y O Sc Sc O Sc O O Y O Sc O O O O O Y", "tags": "11101010110010101110000110000110000010011010110111100110111000100001110011112122211211121222111221212222121122212221211121121112211112211221222211111111111111111111", "positions_angstrom": [[6.329, 9.55, 10.84], [10.442, 0.904, 10.325], [3.679, 9.683, 11.523], [9.895, 1.526, 6.221], [6.15, 2.647, 12.277], [2.95, 8.216, 5.499], [3.995, 8.499, 12.55], [3.954, 6.67, 8.924], [8.578, 1.583, 12.028], [10.082, 1.011, 11.922], [7.539, 0.433, 5.452], [5.524, 9.154, 5.424], [1.02, 7.249, 12.041], [8.316, 4.594, 7.864], [0.99, 6.576, 13.583], [4.426, 3.384, 8.747], [3.406, 2.811, 12.62], [7.243, 4.334, 9.057], [2.012, 2.447, 10.382], [0.412, 2.685, 6.764], [1.203, 8.597, 7.41], [1.874, 0.763, 8.388], [1.94, 2.366, 6.348], [7.297, 5.562, 10.159], [8.385, 5.561, 11.387], [10.326, 4.081, 6.199], [7.068, 9.426, 5.894], [8.041, 10.284, 8.494], [0.317, 2.795, 8.393], [5.69, 8.275, 9.973], [2.26, 1.921, 11.883], [9.375, 7.399, 7.444], [2.1, 6.208, 6.993], [9.219, 7.242, 5.827], [4.06, 9.236, 6.154], [2.875, 1.327, 7.198], [0.778, 1.959, 12.577], [3.12, 4.274, 8.418], [8.546, 5.795, 5.502], [7.625, 2.81, 11.643], [6.892, 8.936, 12.179], [1.636, 7.568, 6.22], [0.613, 5.007, 13.471], [5.764, 4.244, 8.394], [7.574, 3.05, 10.02], [4.768, 3.411, 11.838], [8.265, 1.59, 6.33], [4.263, 8.23, 9.152], [0.537, 6.785, 10.574], [4.573, 2.98, 10.289], [7.547, 10.207, 10.004], [0.289, 7.352, 5.294], [3.415, 0.221, 6.155], [9.822, 5.739, 10.73], [3.187, 8.984, 10.107], [9.588, 9.929, 8.158], [8.343, 4.16, 12.236], [5.053, 10.512, 11.1], [10.171, 10.176, 12.797], [7.849, 1.303, 7.908], [10.303, 8.498, 8.208], [2.657, 5.803, 8.468], [1.584, 6.015, 9.639], [7.112, 9.356, 7.526], [8.732, 4.411, 6.321], [4.313, 8.902, 7.705], [8.168, 8.371, 5.293], [0.988, 1.702, 9.373], [2.609, 0.329, 11.956], [10.489, 8.086, 9.76], [4.19, 2.051, 7.844], [7.878, 3.098, 5.828], [4.347, 10.058, 17.918], [1.225, 3.334, 19.168], [2.68, 5.925, 18.038], [10.262, 1.274, 17.672], [0.958, 4.408, 23.582], [5.836, 0.869, 17.743], [4.46, 4.409, 23.582], [0.959, 9.658, 23.583], [9.711, 1.999, 21.573], [1.006, 8.626, 19.689], [1.436, 2.232, 15.266], [7.96, 9.656, 23.582], [6.366, 7.557, 19.516], [4.522, 4.836, 18.086], [6.55, 7.493, 16.079], [4.461, 9.657, 23.583], [2.753, 7.462, 19.42], [6.21, 9.974, 21.763], [6.208, 2.001, 21.573], [9.711, 9.974, 21.762], [2.392, 6.718, 14.354], [9.904, 6.512, 17.862], [0.833, 5.093, 18.258], [2.709, 8.507, 23.154], [4.456, 7.217, 23.52], [7.989, 8.665, 15.247], [9.711, 3.257, 23.155], [7.952, 6.032, 19.824], [4.46, 5.842, 22.052], [7.962, 4.408, 23.583], [7.962, 7.216, 23.523], [4.461, 1.967, 23.53], [9.53, 7.802, 19.556], [2.709, 4.726, 21.764], [5.05, 8.772, 16.431], [9.641, 9.231, 18.146], [9.711, 4.721, 21.76], [6.21, 3.257, 23.156], [9.711, 8.506, 23.154], [3.186, 10.02, 14.694], [0.96, 7.215, 23.527], [4.461, 0.595, 22.057], [2.704, 7.253, 21.569], [5.462, 7.049, 14.424], [0.961, 1.966, 23.529], [6.551, 3.831, 18.32], [7.925, 5.302, 17.888], [0.99, 9.999, 18.114], [2.712, 2.005, 21.575], [2.706, 0.832, 17.855], [9.826, 2.151, 19.382], [2.71, 3.259, 23.158], [0.924, 0.83, 19.917], [0.964, 6.122, 19.972], [2.721, 1.987, 19.502], [6.211, 4.725, 21.765], [6.211, 7.25, 21.571], [6.1, 2.039, 19.26], [4.419, 0.765, 19.912], [9.407, 3.846, 18.194], [7.986, 1.452, 19.763], [7.961, 0.592, 22.056], [0.959, 5.844, 22.053], [4.243, 3.244, 19.262], [7.992, 5.806, 15.854], [7.96, 1.966, 23.525], [0.961, 0.594, 22.056], [0.699, 4.613, 16.25], [7.962, 5.841, 22.054], [9.713, 7.25, 21.571], [6.21, 8.507, 23.153], [2.711, 9.978, 21.766], [4.668, 8.641, 19.325], [8.746, 8.587, 13.316], [7.973, 6.599, 12.523], [2.391, 4.167, 14.949], [5.902, 6.235, 17.646], [9.199, 4.933, 14.447], [9.54, 8.134, 16.501], [4.497, 6.123, 19.906], [3.748, 8.253, 14.835], [4.836, 4.963, 12.09], [7.731, 7.655, 17.774], [1.3, 0.236, 14.558], [7.841, 8.699, 20.124], [10.318, 2.762, 16.32], [2.631, 8.748, 17.791], [0.523, 9.477, 16.07], [9.022, 3.167, 14.955], [3.951, 4.238, 16.328], [10.205, 7.246, 14.35], [5.602, 6.937, 12.369]]}, "run_times": ["melt and quench of 2 cells with the learned potential PET-MAD, 64 runs (164 atoms): 2,066 to 5,312 s each on 4 vCPUs (AMD EPYC, Intel Xeon).", "r²SCAN relaxation, 128 runs (164 atoms): 88 to 698 s each on 16 vCPUs (AMD EPYC, Intel Xeon).", "HSE06 single point, 4 runs (164 atoms): 453 to 908 s each on 16 vCPUs (AMD EPYC, Intel Xeon)."]}